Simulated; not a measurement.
{"formula": "Ru2RhGa3", "space_group": "P4/mmm", "property": "electric field gradients and quadrupole couplings", "method": {"name": "r²SCAN", "program": "dft", "known_error": "In our tests on 74 crystals, 83 quadrupole couplings of various elements lay typically 10% from the measured ones, and within 25% four times in five, though small ones can be far off."}, "notes": ["The gradients are for atoms at rest. Vzz is the tensor's principal value of largest size. A coupling is the size of eQVzz/h, for the isotope's tabulated quadrupole moment Q (Stone, IAEA, INDC(NDS)-0833, 2021). A site's number counts its element's sites in the structure's order."], "caution": "Some of these results are doubtful; see the notes after them.", "structure": {"cell": {"a": 2.997, "c": 8.999}, "sites": [["Ru", "2g", 0, 0, 0.3329], ["Rh", "1a", 0, 0, 0], ["Ga", "1d", 0.5, 0.5, 0.5], ["Ga", "2h", 0.5, 0.5, 0.1706]], "relaxed_in": "r²SCAN", "starting_structure": "a calculated one from the Alexandria database"}, "values": {"sites": {"Ru": {"Vzz_1e21_V_per_m2": 0.85, "asymmetry": 0.0, "isotope": "101Ru", "quadrupole_coupling_size_MHz": 9.47, "highest_NQR_line_MHz": 2.84}, "Rh": {"Vzz_1e21_V_per_m2": -1.27, "asymmetry": 0.0}, "Ga1": {"Vzz_1e21_V_per_m2": 0.12, "asymmetry": 0.0, "Vzz_axis": "along c", "isotope": "69Ga", "quadrupole_coupling_size_MHz": 0.507, "highest_NQR_line_MHz": 0.253}, "Ga2": {"Vzz_1e21_V_per_m2": 0.35, "asymmetry": 0.0, "Vzz_axis": "along c", "isotope": "69Ga", "quadrupole_coupling_size_MHz": 1.43, "highest_NQR_line_MHz": 0.715}}}, "ground_state": {"method": "r²SCAN", "program": "dft", "energy_above_hull_meV_per_atom": 9, "magnetic_order": "none"}, "notes_on_the_results": {"notes": ["At Ga1, a coarser mesh of k-points changes the gradient by 24%.", "At Ga2, a coarser mesh of k-points changes the gradient by 6%.", "By Löwdin's projections, Ga1's p orbital along the axis of Vzz holds 0.72 electrons, and the two across it 0.72 each on average; Ga2's p orbital along the axis of Vzz holds 0.72 electrons, and the two across it 0.72 each on average. These counts move charge from anions to cations, so they compare only between sites with like neighbours, and to about 0.03 electron. In our tests an imbalance of under 0.2 electron followed the gradient poorly.", "At Ru and Rh, a coarser mesh of k-points may change the gradient by up to a quarter, or by 0.04 × 10²¹ V/m² where it is small.", "The remaining notes are on the crystal's structure and ground state.", "Another structure of this formula, one built by analogy with a form of LiRu₂Ga₃, in space group Cmmm, lies 8 meV per atom below the crystal."]}, "run_times": {"this_property": ["r²SCAN single point with electric field gradients (6 atoms, 4,704 k-points): 16 s on 16 vCPUs (Intel Xeon).", "r²SCAN single point with electric field gradients (6 atoms, 2,250 k-points): 40 s on 4 vCPUs (Intel Xeon).", "r²SCAN single point (6 atoms, 1,152 k-points): 26 s on 4 vCPUs (Intel Xeon).", "Together these used 8.7 vCPU-minutes."]}}